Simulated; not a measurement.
{"formula": "La3AlVS7", "space_group": "P6_3", "property": "lattice thermal conductivity", "of": {"temperature_K": 300}, "method": {"name": "the phonons' Boltzmann equation with three-phonon, four-phonon and isotope scattering but none by spins, and wave-like tunnelling between branches, on forces from r²SCAN", "program": "The DFT code, phono3py 4.13 and FourPhonon 1.3, with our own scripts for the force constants", "known_error": "In our test of r²SCAN near 300 K on 44 crystals that are bonded in three dimensions, it lay typically 13% above single crystals' measured values and 50% above polycrystals', and one in ten was off by a factor of 2. None of those was a metal or a magnet, or held hydrogen."}, "notes": ["The crystal is taken as perfectly ordered, and any mixing of its elements on one kind of site, as in a solid solution, would usually lower the conductivity, and greatly if their masses differ widely.", "The conductivity is a mean over directions, for the perfect lattice as it is at 0 K, whether or not that survives to this temperature.", "The force constants were fitted to the forces in 58 randomly displaced supercells, with Born charges found by perturbation theory with PBEsol+U, on the crystal as relaxed in that, with a U of 2.4 eV on V.", "The forces are those of the antiferromagnetic state that was calculated, at 0 K. Heat that the spins carry is left out, and so is their scattering of phonons. That scattering would lower the lattice's part, above all where the spins are disordered. In our test at 300 K, MnF₂, MnO and MnTe, and NiO and Fe₂O₃ with a U, came out at 0.7 to 1.4 times their measured conductivities, but Cr₂O₃ at 3.4 times.", "The strongest bonds set the cubic forces' share, which says little of a loosely held atom.", "The carriers' medians are weighted by the heat that each mode carries, and that of the free path needn't be the product of the other two. These medians follow whichever modes still carry the heat, so more scattering can raise them.", "Branches are counted from the lowest at each wavevector.", "The phonons' mesh has 225 wavevectors, and a listed mode's share of the heat is that of all its equivalent wavevectors together. The modes nearest Γ also stand for the longer waves that the mesh misses, so their shares, and those of the lowest frequencies, depend on the mesh.", "Tunnelling between branches is in the conductivity, and is left out of the shares of the heat and of the medians.", "The grains' walls are taken to scatter every phonon. The values by axis within one grain have the bulk crystal's tunnelling.", "An element's sites are numbered in the order in which the structure lists them.", "The heat capacity and the diffusivity too are the vibrations' alone.", "Wavevectors q are in the reciprocal axes of the conventional cell.", "The remaining notes are on the crystal's structure and ground state.", "r²SCAN can choose the wrong magnetic order, or give one to a crystal that really has none."], "caution": "The crystal's structure or ground state is in some doubt; see the notes after the results.", "structure": {"cell": {"a": 10.173, "c": 6.148}, "sites": [["La", "6c", 0.144, 0.3753, 0], ["Al", "2b", "1/3", "2/3", 0.4225], ["V", "2a", 0, 0, 0.3128], ["S", "2b", "1/3", "2/3", 0.7837], ["S", "6c", 0.0894, 0.2274, 0.5653], ["S", "6c", 0.1008, 0.5798, 0.2787]], "relaxed_in": "r²SCAN", "starting_structure": "a calculated one from the Materials Project"}, "values": {"conductivity_W_per_m_K": 2.2, "conductivity_by_axis_W_per_m_K": {"a": 1.8, "b": 1.8, "c": 3.1}, "isotopically_pure_conductivity_W_per_m_K": 2.3, "conductivity_in_100_nm_grains_W_per_m_K": 1.5, "conductivity_by_axis_within_one_100_nm_grain_W_per_m_K": {"a": 1.2, "b": 1.2, "c": 2.2}, "frequency_below_which_heat_is_carried_in_100_nm_grains_cm-1": {"50%": 47, "90%": 141}, "percent_of_heat_by_the_lowest_three_branches_in_100_nm_grains": 59, "lattice_thermal_diffusivity_mm2_per_s": 1.4, "isochoric_heat_capacity_MJ_per_m3_K": 1.64, "heat_carriers": {"median_free_path_nm": 52, "median_speed_km_per_s": 2.4, "median_lifetime_ps": 15, "percent_of_heat_capacity_that_carries_half_the_heat": 0.5}, "frequency_below_which_heat_is_carried_cm-1": {"50%": 38, "90%": 117}, "percent_of_heat_by_frequency_cm-1": {"0 to 40": 54, "40 to 60": 19, "60 to 80": 9, "80 to 100": 4, "100 to 120": 4, "120 to 140": 3, "140 to 160": 2, "over 160": 5}, "percent_of_heat_by_branch": {"1": 26, "2": 22, "3": 23, "4": 3, "5": 2, "6": 2, "7 to 72": 21}, "modes_that_carry_the_most_heat": [{"branch": 3, "at": "q = (1/5, 0, 1/9)", "equivalent_wavevectors": 12, "frequency_cm-1": 47, "speed_km_per_s": 4.0, "lifetime_ps": 14, "percent_of_heat": 7.1}, {"branch": 3, "at": "q = (1/5, 0, 0)", "equivalent_wavevectors": 6, "frequency_cm-1": 36, "speed_km_per_s": 4.0, "lifetime_ps": 21, "percent_of_heat": 6.6}, {"branch": 3, "at": "q = (0, 0, 1/9)", "equivalent_wavevectors": 2, "frequency_cm-1": 26, "speed_km_per_s": 4.2, "lifetime_ps": 70, "percent_of_heat": 6.3}, {"branch": 1, "at": "q = (1/5, 0, 0)", "equivalent_wavevectors": 6, "frequency_cm-1": 22, "speed_km_per_s": 2.7, "lifetime_ps": 45, "percent_of_heat": 6.2}, {"branch": 2, "at": "q = (1/5, 0, 1/9)", "equivalent_wavevectors": 12, "frequency_cm-1": 28, "speed_km_per_s": 2.7, "lifetime_ps": 26, "percent_of_heat": 5.5}, {"branch": 1, "at": "q = (1/5, 0, 1/9)", "equivalent_wavevectors": 12, "frequency_cm-1": 22, "speed_km_per_s": 2.2, "lifetime_ps": 35, "percent_of_heat": 5.3}, {"branch": 2, "at": "q = (1/5, 0, 0)", "equivalent_wavevectors": 6, "frequency_cm-1": 23, "speed_km_per_s": 2.9, "lifetime_ps": 34, "percent_of_heat": 5.2}, {"branch": 1, "at": "q = (1/5, 0, 2/9)", "equivalent_wavevectors": 12, "frequency_cm-1": 33, "speed_km_per_s": 2.5, "lifetime_ps": 21, "percent_of_heat": 3.1}], "heat_capacity_weighted_anharmonic_linewidth_percent_of_frequency": 1.4, "cubic_forces_at_classical_thermal_displacements_percent_of_harmonic": 17, "four_phonon_percent_of_heat_carrying_phonons_scattering": 3, "tunnelling_percent_of_conductivity": 8}, "ground_state": {"method": "r²SCAN", "program": "dft", "energy_above_hull_meV_per_atom": 0, "magnetic_order": "antiferromagnetic"}, "notes_on_the_results": {"notes": ["The conductivity would be 3% higher without four-phonon scattering, and 1% higher in the relaxation-time approximation.", "Our own correction for the longest sound waves, which phono3py's mesh samples poorly, gives 17% of the conductivity.", "Tunnelling isn't calculated again for the mean values without four-phonon scattering, with one isotope of each element and in grains, but is held at 0.19 W/(m K).", "By the fitted force constants, the lowest optical mode at Γ is 52 cm⁻¹, moving the atoms mostly perpendicular to c, with 84% of its kinetic energy on La and 15% on S; and the lowest mode of the waves that double the cell, at M, is 43 cm⁻¹, moving the atoms mostly perpendicular to c, with 78% of its kinetic energy on La and 19% on S (11% on S3).", "A separate calculation of its harmonic spectrum, by frozen waves, found no imaginary mode at its own wavevectors.", "The remaining notes are on the crystal's structure and ground state.", "Without a U, the gap in r²SCAN of a compound with moments on an open d shell can be several times too narrow."]}, "run_times": {"this_property": ["Drawing of randomly displaced supercells: 2 s on 4 vCPUs (AMD EPYC).", "r²SCAN single point, 62 runs (spin-polarised): from 24 s (72 atoms, 3 k-points) to 4.2 min (120 atoms, 12 k-points) on 16 vCPUs, summing to 62 min.", "PBEsol+U single point (24 atoms, 36 k-points, spin-polarised): 31 s on 4 vCPUs (AMD EPYC).", "PBEsol+U single point (24 atoms, 112 k-points, spin-polarised): 25 s on 16 vCPUs (AMD EPYC).", "PBEsol+U relaxation (24 atoms, 36 k-points, spin-polarised, 7 steps): 38 s on 16 vCPUs (AMD EPYC).", "PBEsol+U single point with band energies, 3 runs (24 atoms, 112 k-points, spin-polarised): from 50 s (bands at 34 k-points) to 2.0 min (bands at 105 k-points) on 16 vCPUs (AMD EPYC), summing to 4.2 min.", "PBEsol+U DFPT permittivity and Born charges with their ground state (24 atoms, 45 k-points, 96-point k-mesh for the field's response in a reduced basis, spin-polarised): 8.2 min on 16 vCPUs (AMD EPYC).", "phono3py and FourPhonon, phonon Boltzmann transport with three-phonon scattering and randomly sampled four-phonon processes, after a fit of force constants to given forces (24 atoms, 225 three-phonon q-points): 2.8 min on 16 vCPUs (AMD EPYC).", "Together these used 21 vCPU-hours."]}}